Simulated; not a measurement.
{"material": "amorphous SnSrO₃ on GaN", "family": "amorphous insulators on GaN and silicon carbide", "design": {"channel": "GaN", "host": "Sr", "guest": "Sn", "share": 0.5, "nitrogen": 0}, "what": "one cell of amorphous SnSrO₃", "formula": "Sn21Sr21O63", "method": "Quenched from the melt with the learned potential PET-MAD, which also gave the vibrations, and relaxed with its cell in r²SCAN (our DFT code). The gap with vibrations is from one snapshot, so its difference from the gap at rest is noisy. A gap is at Γ. It passes over one filled level for every 20 anions, and up to as many empty ones that are spread over fewer than ten atoms. The optical permittivity is from r²SCAN in VASP.", "check_against_measurements": {"summary": "Barriers for holes were compared with 18 photoemission values from three groups, mostly of simple oxides on GaN. A change of insulator within one group's values was 0.63 eV off, against 1.03 eV for predicting no change, but among the metal oxides alone it was hardly better than predicting no change. Barriers for electrons failed the same check (1.6 eV off, no better than no change), and oxynitrides, the interface's own dipole and the other properties are unchecked.", "properties": {"barrier for holes": {"bar": "missed, with an error in a change of 0.63 eV, where 0.5 was allowed and predicting no change gives 1.03", "least_change_taken_as_resolved": "0.65 eV"}}, "failed": {"barrier for electrons": "an error in a change of 1.63 eV, against a bar of 0.50 and 1.60 for predicting no change"}}, "known_limit": "Against 12 measured cases on GaN and SiC, ten of this method's conduction edges were within about 0.8 eV, as often high as low. MgO's was about 3 eV too low, and that of an oxide of Al and Ti 1.5 eV too high. So a change in the barrier for electrons between insulators was no better than predicting none.", "caveats": ["By our own rule, a cell is partly crystallised if its cations' strongest Bragg peak is over half a perfect crystal's. Glassy ones have 0.15 to 0.4 of it, and some lie between.", "The hybrid's gaps of these glasses can miss those of real films by about 2 eV either way. Silica's is 9.9 eV against a measured 8.9 (Afanas'ev and Stesmans, 2000), and MgO's barriers on GaN are 2.3 eV for holes and 0.1 for electrons, against a measured 1.2 and 2.8 (Supardan and colleagues, 2019)."], "quench_ps": 13.8, "partly_crystallised": false, "density_g_cm3": 5.107, "optical_permittivity_zz": 3.374, "gap_ev": {"r2scan": 2.441, "hse06": 3.48, "dielectric_dependent_pbe0": 4.64, "dielectric_dependent_pbe0_with_vibrations": 4.409}, "cations": {"Sn": {"anions_around": 5.19, "median_bond_angstrom": 2.039}, "Sr": {"anions_around": 6.238, "median_bond_angstrom": 2.571}}, "largest_force_left_ev_angstrom": 0.03, "structure_from_learned_potential": {"lattice_angstrom": [[12.013, 0.0, 0.0], [0.0, 12.013, 0.0], [0.0, 0.0, 12.013]], "sites_fractional": [["Sn", 0.2895, 0.4254, 0.1154], ["O", 0.0411, 0.7991, 0.6463], ["O", 0.8916, 0.2635, 0.5863], ["Sn", 0.0528, 0.5974, 0.0896], ["Sr", 0.7327, 0.584, 0.1333], ["O", 0.0552, 0.2005, 0.302], ["O", 0.4761, 0.5806, 0.5936], ["Sr", 0.2277, 0.2896, 0.3348], ["O", 0.841, 0.7892, 0.5165], ["O", 0.0355, 0.0646, 0.0792], ["O", 0.45, 0.3465, 0.1455], ["O", 0.4359, 0.9879, 0.4785], ["O", 0.1896, 0.6789, 0.1392], ["O", 0.2623, 0.6763, 0.7978], ["Sr", 0.5005, 0.4611, 0.3021], ["Sn", 0.413, 0.954, 0.0519], ["Sr", 0.8669, 0.629, 0.3852], ["O", 0.8395, 0.2828, 0.3542], ["Sn", 0.3973, 0.6784, 0.7031], ["Sr", 0.629, 0.85, 0.4999], ["O", 0.5595, 0.3918, 0.4908], ["Sn", 0.9734, 0.0761, 0.2306], ["Sn", 0.3212, 0.8844, 0.5507], ["Sr", 0.3705, 0.6792, 0.9864], ["O", 0.5136, 0.8157, 0.0614], ["O", 0.5075, 0.0072, 0.1892], ["O", 0.8277, 0.4234, 0.7564], ["Sr", 0.7605, 0.2997, 0.1535], ["O", 0.1171, 0.1628, 0.5357], ["O", 0.6799, 0.9769, 0.3668], ["O", 0.3065, 0.9098, 0.1805], ["O", 0.803, 0.6929, 0.7608], ["Sn", 0.3803, 0.9683, 0.3161], ["Sn", 0.645, 0.0912, 0.943], ["O", 0.3767, 0.119, 0.0351], ["Sr", 0.4894, 0.183, 0.4664], ["O", 0.2317, 0.9567, 0.6697], ["O", 0.5997, 0.2094, 0.0462], ["O", 0.6043, 0.2185, 0.2832], ["Sr", 0.1392, 0.8404, 0.8237], ["Sn", 0.8888, 0.7092, 0.9058], ["O", 0.068, 0.3407, 0.7352], ["Sn", 0.4377, 0.4184, 0.6133], ["Sn", 0.8691, 0.8354, 0.6756], ["Sr", 0.2515, 0.6816, 0.3253], ["Sr", 0.1187, 0.226, 0.9944], ["O", 0.0677, 0.6786, 0.4229], ["Sn", 0.7389, 0.1251, 0.3519], ["O", 0.6876, 0.2046, 0.495], ["O", 0.3389, 0.3142, 0.5162], ["Sr", 0.0102, 0.9014, 0.4523], ["Sr", 0.3375, 0.0583, 0.8288], ["Sn", 0.1929, 0.316, 0.6172], ["Sn", 0.9469, 0.4132, 0.6364], ["O", 0.1113, 0.058, 0.8475], ["O", 0.5307, 0.3839, 0.7418], ["O", 0.3457, 0.4787, 0.9702], ["O", 0.7175, 0.4347, 0.9947], ["O", 0.2702, 0.713, 0.5649], ["O", 0.941, 0.5458, 0.9408], ["O", 0.9771, 0.9118, 0.2505], ["O", 0.9183, 0.2749, 0.9917], ["O", 0.7434, 0.973, 0.9923], ["O", 0.7217, 0.9147, 0.6845], ["O", 0.072, 0.3736, 0.5004], ["O", 0.7401, 0.1636, 0.8348], ["O", 0.689, 0.7385, 0.2734], ["O", 0.0356, 0.5549, 0.6708], ["Sr", 0.7776, 0.1108, 0.6498], ["O", 0.9259, 0.8609, 0.8367], ["O", 0.5076, 0.6023, 0.1595], ["Sr", 0.7727, 0.8966, 0.1747], ["Sr", 0.6385, 0.8234, 0.8684], ["O", 0.5146, 0.6623, 0.8211], ["O", 0.7069, 0.4647, 0.3085], ["Sr", 0.1678, 0.5007, 0.8378], ["O", 0.2283, 0.2782, 0.1412], ["O", 0.7686, 0.7358, 0.0114], ["O", 0.445, 0.8024, 0.3399], ["O", 0.2944, 0.4835, 0.272], ["O", 0.2446, 0.1902, 0.7133], ["O", 0.0399, 0.7307, 0.9799], ["O", 0.2386, 0.9015, 0.4072], ["Sn", 0.8568, 0.4017, 0.9141], ["Sn", 0.1083, 0.6667, 0.579], ["O", 0.2979, 0.8889, 0.9486], ["O", 0.9024, 0.0768, 0.4096], ["Sr", 0.9117, 0.0567, 0.9116], ["O", 0.3718, 0.141, 0.3042], ["Sn", 0.1108, 0.0791, 0.6832], ["O", 0.4469, 0.8276, 0.6445], ["Sn", 0.5371, 0.7527, 0.2139], ["Sn", 0.724, 0.3697, 0.4462], ["Sr", 0.5241, 0.3853, 0.9435], ["Sn", 0.9782, 0.2262, 0.4501], ["O", 0.8126, 0.1072, 0.1971], ["O", 0.1308, 0.46, 0.0421], ["O", 0.9595, 0.0105, 0.6518], ["O", 0.2818, 0.4491, 0.6774], ["Sn", 0.4743, 0.1807, 0.1665], ["O", 0.8181, 0.4799, 0.5339], ["O", 0.5169, 0.9939, 0.9031], ["Sr", 0.1279, 0.8775, 0.1069], ["Sr", 0.6681, 0.5431, 0.7045], ["O", 0.9281, 0.5947, 0.1927]]}, "structure_after_r2scan": {"lattice_angstrom": [[11.721, -0.069, 0.021], [-0.069, 12.41, -0.108], [0.021, -0.108, 11.94]], "sites_fractional": [["Sn", 0.2885, 0.4296, 0.1144], ["O", 0.0417, 0.7958, 0.6441], ["O", 0.8912, 0.2615, 0.592], ["Sn", 0.0538, 0.6046, 0.0891], ["Sr", 0.7306, 0.586, 0.1303], ["O", 0.0594, 0.1935, 0.3055], ["O", 0.4745, 0.5769, 0.5873], ["Sr", 0.2268, 0.2962, 0.3328], ["O", 0.8386, 0.788, 0.5152], ["O", 0.036, 0.0646, 0.0756], ["O", 0.4493, 0.3438, 0.1499], ["O", 0.4371, 0.9909, 0.4796], ["O", 0.1924, 0.687, 0.1388], ["O", 0.2624, 0.6761, 0.7933], ["Sr", 0.5001, 0.4644, 0.3038], ["Sn", 0.4137, 0.9546, 0.0544], ["Sr", 0.8602, 0.625, 0.3863], ["O", 0.8429, 0.2806, 0.3552], ["Sn", 0.3984, 0.6793, 0.6943], ["Sr", 0.6307, 0.8511, 0.4958], ["O", 0.5581, 0.3892, 0.4882], ["Sn", 0.9742, 0.0763, 0.2284], ["Sn", 0.3244, 0.8822, 0.5471], ["Sr", 0.3739, 0.6783, 0.9835], ["O", 0.5136, 0.8178, 0.0683], ["O", 0.5084, 0.0139, 0.1898], ["O", 0.8284, 0.4268, 0.7597], ["Sr", 0.7628, 0.3001, 0.1553], ["O", 0.1184, 0.1625, 0.5406], ["O", 0.6801, 0.9781, 0.3647], ["O", 0.3033, 0.9156, 0.182], ["O", 0.8042, 0.6947, 0.7578], ["Sn", 0.3791, 0.9734, 0.3175], ["Sn", 0.6484, 0.0873, 0.9493], ["O", 0.372, 0.1157, 0.0374], ["Sr", 0.4835, 0.1841, 0.4696], ["O", 0.2387, 0.9576, 0.6683], ["O", 0.5993, 0.2071, 0.0457], ["O", 0.6027, 0.2172, 0.2848], ["Sr", 0.1442, 0.8395, 0.82], ["Sn", 0.8888, 0.7095, 0.9045], ["O", 0.0683, 0.3456, 0.7402], ["Sn", 0.4385, 0.4198, 0.6127], ["Sn", 0.8697, 0.8343, 0.6756], ["Sr", 0.2524, 0.68, 0.3254], ["Sr", 0.1193, 0.222, 0.9891], ["O", 0.064, 0.6744, 0.4198], ["Sn", 0.7354, 0.1246, 0.3514], ["O", 0.6855, 0.2045, 0.4955], ["O", 0.3372, 0.3141, 0.5177], ["Sr", 0.0074, 0.9004, 0.4486], ["Sr", 0.3378, 0.0584, 0.8345], ["Sn", 0.1939, 0.3113, 0.6232], ["Sn", 0.9473, 0.4103, 0.6362], ["O", 0.1161, 0.0542, 0.8459], ["O", 0.5354, 0.3895, 0.7401], ["O", 0.3536, 0.4806, 0.9716], ["O", 0.7158, 0.4324, 0.9994], ["O", 0.2692, 0.7144, 0.5601], ["O", 0.9358, 0.5506, 0.9442], ["O", 0.9744, 0.9178, 0.2479], ["O", 0.9195, 0.2831, 0.994], ["O", 0.7457, 0.9711, 0.9952], ["O", 0.7225, 0.9138, 0.6855], ["O", 0.0738, 0.3663, 0.5028], ["O", 0.7402, 0.1519, 0.8333], ["O", 0.6882, 0.7384, 0.2785], ["O", 0.0367, 0.5521, 0.6664], ["Sr", 0.778, 0.1048, 0.6446], ["O", 0.9266, 0.8579, 0.8389], ["O", 0.5006, 0.6065, 0.1649], ["Sr", 0.7666, 0.8982, 0.1779], ["Sr", 0.6393, 0.8264, 0.8663], ["O", 0.5165, 0.6684, 0.8138], ["O", 0.7109, 0.4606, 0.3076], ["Sr", 0.167, 0.5058, 0.8371], ["O", 0.2222, 0.2877, 0.1365], ["O", 0.7653, 0.7358, 0.0106], ["O", 0.442, 0.8101, 0.3426], ["O", 0.291, 0.4869, 0.2723], ["O", 0.2484, 0.1905, 0.7187], ["O", 0.0444, 0.7288, 0.9751], ["O", 0.2344, 0.9035, 0.4086], ["Sn", 0.8594, 0.4053, 0.9172], ["Sn", 0.1044, 0.665, 0.5763], ["O", 0.2987, 0.888, 0.949], ["O", 0.8989, 0.078, 0.414], ["Sr", 0.9139, 0.0473, 0.9055], ["O", 0.3648, 0.1407, 0.3051], ["Sn", 0.1171, 0.0749, 0.6813], ["O", 0.4526, 0.8227, 0.6353], ["Sn", 0.5336, 0.7523, 0.2181], ["Sn", 0.7241, 0.365, 0.444], ["Sr", 0.5243, 0.3734, 0.9415], ["Sn", 0.9784, 0.2221, 0.4535], ["O", 0.8112, 0.1089, 0.1961], ["O", 0.1316, 0.4716, 0.0424], ["O", 0.9633, 0.0039, 0.6514], ["O", 0.2831, 0.4441, 0.6821], ["Sn", 0.47, 0.1816, 0.1677], ["O", 0.8179, 0.4738, 0.5351], ["O", 0.5178, 0.9913, 0.908], ["Sr", 0.1255, 0.8779, 0.1038], ["Sr", 0.6712, 0.5455, 0.7038], ["O", 0.9273, 0.6029, 0.1937]]}, "run_times": ["r²SCAN and HSE06 on the channel's crystal in our DFT code (4 atoms): 11 s on 16 vCPUs (Intel Xeon).", "melt, quench and vibrations of the glass with PET-MAD, 6 runs (105 atoms): 1,059 to 1,743 s each on 4 vCPUs (AMD EPYC, Intel Xeon).", "r²SCAN relaxation of the glass in our DFT code, 6 runs (105 atoms): 160 to 940 s each on 16 vCPUs (AMD EPYC, Intel Xeon).", "levels of the glass in our DFT code, once with HSE06 and twice with dielectric-dependent PBE0, 6 runs (105 atoms): 333 to 503 s each on 16 vCPUs (AMD EPYC).", "melt and quench of the insulator on the channel with PET-MAD, 10 runs (287 atoms): 869 to 1,868 s each on 16 vCPUs (AMD EPYC, Intel Xeon).", "r²SCAN relaxation of the stack in our DFT code, 10 runs (377 atoms): 442 to 875 s each on 16 vCPUs (AMD EPYC, Intel Xeon)."]}